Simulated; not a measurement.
{"material": "amorphous SiO₂/largely crystalline HfO₂ with an oxide layer of 75% Nb and 25% Th", "family": "dipole layers between amorphous silica and largely crystalline hafnia", "design": {"dopant": "Nb", "codopant": "Th", "share": 25}, "added_cations_1e14_per_cm2": {"Nb": 5.44, "Th": 1.81}, "method": "Learned potentials made this structure. NEP89 quenched the two films, and PET-MAD relaxed them, and then, with every mass set to 25 u, melted the middle of the stack at 5000 K, held it at 3200 K for 4.5 ps, cooled it to 1400 K in 9 ps and then to 100 K, and relaxed it. r²SCAN at 500 eV (PAW, Γ point, dipole correction) then relaxed it for up to 12 steps, towards 0.12 eV/Å. Atoms tagged 0 stayed where the potentials put them, and those tagged 2 moved as one body. The undoped stacks' and crystalline oxides' values were calculated beforehand in the DFT code, with the same PAW files. A threshold shift is the vacuum step of a blank, which is the same stack with a layer of HfO₂, less this stack's.", "check_against_measurements": "This method missed its check: for six elements, differences between mean shifts were 0.32 V off, where 0.25 was allowed and predicting no change gives 0.44. That supports a large change's direction, and not its size. The other quantities are unchecked. No measured shift was compared for Nb. No measured shift was compared for Th.", "limits": "There is no silicon channel, gate metal or fixed charge, and the layer was put at the interface by hand. The potentials have no explicit long-range electrostatics. PET-MAD's energies favour large dipoles more than r²SCAN's do, so it probably exaggerates differences between layers. The slab's free faces can set its gap. The melt's height is fixed by an assumed volume for each oxide, which the added thickness mostly repeats.", "note": "This is one small glass. Its step scatters from glass to glass by 0.6 to 1.2 V, depending on the layer, so only the mean of many is a prediction. A state's shares are as the DFT code divides it among the atoms, and another division would give other shares.", "zero_of_the_shifts": "The blank only adds HfO₂ to HfO₂, which should shift nothing, yet its vacuum step lies 0.26 ± 0.05 V from that of the stack with no layer, for an unknown cause. So the zero of these shifts is unsure by about that much, and those from the blank were mostly more negative than the measured ones. This layer's mean shift is negative from the blank and positive from the stack with no layer, so the calculation doesn't show which way it moves a threshold.", "threshold_shift_of_all_cells_V": {"mean": -0.131, "standard_error": 0.058, "cells": 126, "mean_from_the_stack_with_no_layer": 0.15}, "r2SCAN": {"vacuum_step_hafnia_less_silica_eV": -1.573, "slab_gap_eV": 3.701, "highest_filled_state_shares": {"Si": 0.01, "O": 0.96, "Hf": 0.02, "Nb": 0.02, "Th": 0.0}, "lowest_empty_state_shares": {"Si": 0.01, "O": 0.32, "Hf": 0.05, "Nb": 0.61, "Th": 0.01}, "threshold_shift_V": -0.259, "largest_force_left_eV_per_angstrom": 0.118, "dopants": {"Nb": {"effective_coordination_number": 4.45, "oxygen_bond_angstrom": 1.9, "share_of_its_oxygens_on_Si": 0.36, "share_of_its_oxygens_on_Hf": 0.44}, "Th": {"effective_coordination_number": 4.44, "oxygen_bond_angstrom": 2.28, "share_of_its_oxygens_on_Si": 0.67, "share_of_its_oxygens_on_Hf": 0.0}}, "Si_O_Si_bridges": 40, "oxygens_on_one_Si": 16, "O_O_bonds": 0}, "structure_from_the_learned_potentials": {"cell_angstrom": [10.5, 10.5, 30.0], "elements": "Si O O O O Si O Si O O O O O O O O Si O O O O Si Si O Si Si Si Si O O O O O O O O O Si O O O Si Si O O O Si O Si Si Si Si O O Si O O O O O O O Si Si O O Si Si O Si O O Hf O O O Hf O O Hf O Hf Hf Hf O O O Hf Hf Hf O O O O O O O O O O O Hf O Hf Hf O O O Hf Hf O Hf O Hf O O O O O Hf Hf O O O O O Hf O O O O Hf Hf O Hf O O O O O O O Hf Hf O O O Nb O Th O Th O O O O O O Nb O Nb O O O O Nb Nb Nb O O O", "tags": "111110011001101000000000011101110111111111001001100110110110101100000001212111111121211212121212122122221121111111212222212221112212211122221222111111111111111111111111111", "positions_angstrom": [[1.122, 8.905, 11.022], [5.822, 0.987, 12.491], [4.628, 5.832, 16.897], [0.236, 7.608, 10.51], [4.171, 0.18, 10.501], [8.188, 0.898, 6.894], [1.486, 5.811, 5.245], [7.089, 0.578, 13.439], [8.919, 5.746, 11.06], [5.612, 6.841, 7.241], [10.018, 4.666, 8.504], [8.18, 1.757, 13.711], [0.452, 1.919, 13.175], [2.063, 1.444, 7.865], [1.456, 7.488, 14.202], [3.98, 1.221, 5.916], [5.26, 0.381, 6.487], [0.76, 6.857, 7.56], [5.217, 0.581, 8.087], [10.128, 4.132, 5.998], [8.543, 2.496, 7.22], [6.962, 6.324, 8.04], [1.515, 7.2, 6.154], [6.756, 0.891, 6.082], [4.861, 9.972, 9.196], [10.186, 6.565, 11.641], [9.096, 10.023, 11.727], [5.696, 6.888, 16.272], [9.312, 0.175, 5.919], [3.491, 2.349, 11.785], [7.106, 3.727, 10.697], [9.574, 7.294, 12.986], [3.102, 7.544, 6.368], [7.927, 9.808, 12.843], [1.288, 9.456, 17.298], [2.368, 8.188, 11.808], [6.239, 9.377, 9.789], [9.436, 2.098, 12.688], [1.516, 10.007, 9.906], [0.594, 1.932, 9.644], [6.312, 5.671, 9.352], [4.238, 0.9, 12.005], [1.259, 4.335, 5.958], [4.125, 8.691, 8.502], [1.717, 5.279, 9.765], [7.865, 5.227, 7.174], [2.407, 1.551, 6.234], [4.926, 4.917, 11.567], [8.062, 4.528, 11.749], [0.943, 5.465, 8.381], [9.067, 4.085, 7.253], [7.707, 9.157, 9.185], [1.072, 5.873, 12.238], [0.387, 9.993, 7.784], [2.195, 6.928, 12.856], [9.102, 1.113, 11.431], [1.448, 0.438, 5.538], [8.732, 9.2, 10.402], [3.886, 0.659, 16.063], [7.754, 7.709, 8.473], [9.278, 3.629, 12.266], [8.077, 10.421, 8.239], [5.698, 4.429, 10.205], [10.357, 7.2, 14.402], [0.643, 8.482, 5.601], [5.111, 9.277, 6.162], [0.287, 9.986, 6.161], [4.492, 8.036, 7.046], [2.027, 2.975, 5.501], [0.948, 0.635, 8.785], [1.867, 4.512, 7.461], [9.724, 6.512, 17.565], [8.502, 9.764, 23.217], [8.884, 4.412, 18.997], [4.621, 9.758, 24.703], [7.05, 6.761, 17.105], [9.984, 1.089, 20.642], [3.269, 0.898, 19.147], [8.21, 2.256, 17.147], [2.278, 6.185, 19.246], [5.98, 9.978, 20.636], [4.829, 8.135, 20.597], [0.667, 1.003, 24.314], [2.141, 9.644, 19.09], [7.386, 1.016, 22.934], [0.967, 6.249, 20.917], [8.747, 9.727, 21.11], [5.918, 1.01, 24.327], [7.958, 6.306, 18.828], [3.259, 6.248, 23.223], [0.24, 0.969, 15.669], [1.812, 9.75, 24.741], [3.874, 6.231, 20.936], [4.621, 6.252, 24.704], [5.797, 3.183, 17.575], [1.813, 6.248, 24.741], [6.51, 4.932, 19.585], [7.066, 6.264, 24.755], [1.816, 2.749, 24.74], [1.131, 4.472, 19.202], [4.671, 4.508, 22.739], [0.669, 8.001, 24.318], [4.667, 1.006, 22.742], [0.668, 4.501, 24.317], [2.181, 2.747, 19.277], [1.912, 3.918, 14.941], [4.624, 2.76, 24.696], [1.962, 5.875, 17.216], [7.465, 2.972, 18.965], [10.238, 7.926, 20.704], [10.178, 5.696, 14.993], [4.639, 0.961, 20.648], [5.922, 2.492, 20.285], [10.161, 4.473, 20.631], [9.914, 1.015, 22.73], [3.474, 2.768, 21.042], [9.918, 8.009, 22.734], [4.671, 8.0, 22.745], [9.871, 9.764, 24.688], [5.918, 4.51, 24.329], [8.504, 6.264, 23.223], [3.677, 4.423, 19.016], [7.389, 8.012, 22.937], [7.067, 2.762, 24.749], [7.064, 9.762, 24.746], [0.735, 9.843, 20.535], [4.918, 4.359, 20.587], [3.48, 9.703, 21.113], [2.14, 1.001, 22.926], [9.872, 6.259, 24.696], [8.75, 2.871, 21.096], [8.502, 2.765, 23.218], [3.257, 9.752, 23.224], [0.568, 1.339, 18.728], [7.551, 9.689, 19.345], [5.874, 6.548, 14.69], [9.916, 4.512, 22.733], [2.144, 7.999, 22.933], [7.389, 4.517, 22.938], [2.14, 4.5, 22.928], [0.795, 2.656, 20.857], [9.874, 2.76, 24.69], [5.92, 8.008, 24.332], [3.257, 2.752, 23.219], [6.157, 10.471, 17.986], [4.769, 3.946, 14.844], [4.604, 3.585, 9.381], [10.186, 8.354, 17.354], [9.848, 8.276, 15.49], [2.503, 3.224, 10.016], [9.06, 9.988, 17.505], [2.111, 1.626, 14.55], [2.842, 2.914, 17.216], [3.372, 0.298, 13.229], [6.531, 7.75, 19.628], [8.859, 6.28, 20.954], [0.129, 9.632, 12.114], [6.545, 0.134, 14.908], [9.814, 1.354, 17.185], [7.07, 4.956, 12.974], [5.391, 10.228, 16.316], [5.042, 8.385, 16.308], [8.951, 8.181, 19.1], [3.579, 6.232, 13.277], [8.369, 1.114, 19.386], [0.837, 4.769, 16.183], [5.221, 5.228, 13.494], [4.354, 3.95, 16.832], [0.962, 7.802, 19.019], [3.493, 8.076, 19.082], [0.04, 3.315, 16.93]]}, "structure_after_r2SCAN": {"cell_angstrom": [10.5, 10.5, 30.0], "elements": "Si O O O O Si O Si O O O O O O O O Si O O O O Si Si O Si Si Si Si O O O O O O O O O Si O O O Si Si O O O Si O Si Si Si Si O O Si O O O O O O O Si Si O O Si Si O Si O O Hf O O O Hf O O Hf O Hf Hf Hf O O O Hf Hf Hf O O O O O O O O O O O Hf O Hf Hf O O O Hf Hf O Hf O Hf O O O O O Hf Hf O O O O O Hf O O O O Hf Hf O Hf O O O O O O O Hf Hf O O O Nb O Th O Th O O O O O O Nb O Nb O O O O Nb Nb Nb O O O", "tags": "111110011001101000000000011101110111111111001001100110110110101100000001212111111121211212121212122122221121111111212222212221112212211122221222111111111111111111111111111", "positions_angstrom": [[1.095, 8.929, 10.997], [5.773, 1.012, 12.434], [4.556, 5.878, 16.744], [0.217, 7.647, 10.445], [4.136, 0.188, 10.474], [8.188, 0.898, 6.894], [1.486, 5.811, 5.245], [7.042, 0.632, 13.382], [8.886, 5.775, 10.937], [5.612, 6.841, 7.241], [10.018, 4.666, 8.504], [8.122, 1.831, 13.619], [0.396, 1.956, 13.065], [2.063, 1.444, 7.865], [1.396, 7.478, 14.133], [3.98, 1.221, 5.916], [5.26, 0.381, 6.487], [0.76, 6.857, 7.56], [5.217, 0.581, 8.087], [10.128, 4.132, 5.998], [8.543, 2.496, 7.22], [6.962, 6.324, 8.04], [1.515, 7.2, 6.154], [6.756, 0.891, 6.082], [4.861, 9.972, 9.196], [10.138, 6.594, 11.549], [9.063, 10.043, 11.705], [5.619, 6.938, 16.11], [9.312, 0.175, 5.919], [3.43, 2.334, 11.795], [7.101, 3.703, 10.599], [9.51, 7.316, 12.885], [3.102, 7.544, 6.368], [7.897, 9.857, 12.826], [1.192, 9.523, 17.162], [2.339, 8.209, 11.772], [6.233, 9.38, 9.793], [9.379, 2.142, 12.59], [1.526, 10.033, 9.901], [0.572, 1.936, 9.628], [6.279, 5.675, 9.34], [4.189, 0.888, 11.978], [1.259, 4.335, 5.958], [4.125, 8.691, 8.502], [1.734, 5.297, 9.756], [7.865, 5.227, 7.174], [2.407, 1.551, 6.234], [4.852, 4.824, 11.464], [8.033, 4.561, 11.631], [0.943, 5.465, 8.381], [9.067, 4.085, 7.253], [7.699, 9.158, 9.18], [1.006, 5.895, 12.165], [0.387, 9.993, 7.784], [2.143, 6.931, 12.785], [9.051, 1.125, 11.36], [1.448, 0.438, 5.538], [8.709, 9.187, 10.407], [3.777, 0.722, 15.985], [7.754, 7.709, 8.473], [9.245, 3.675, 12.176], [8.077, 10.421, 8.239], [5.68, 4.382, 10.122], [10.288, 7.211, 14.303], [0.643, 8.482, 5.601], [5.111, 9.277, 6.162], [0.287, 9.986, 6.161], [4.492, 8.036, 7.046], [2.027, 2.975, 5.501], [0.948, 0.635, 8.785], [1.867, 4.512, 7.461], [9.66, 6.574, 17.463], [8.448, 9.839, 23.059], [8.794, 4.463, 18.841], [4.567, 9.832, 24.545], [6.966, 6.829, 16.962], [9.915, 1.161, 20.478], [3.182, 0.973, 19.001], [8.105, 2.314, 16.978], [2.199, 6.256, 19.086], [5.903, 10.044, 20.5], [4.754, 8.209, 20.438], [0.613, 1.078, 24.156], [2.064, 9.719, 18.939], [7.332, 1.09, 22.776], [0.888, 6.312, 20.762], [8.678, 9.805, 20.954], [5.864, 1.085, 24.17], [7.871, 6.371, 18.679], [3.205, 6.323, 23.065], [0.102, 0.972, 15.521], [1.758, 9.825, 24.584], [3.803, 6.303, 20.783], [4.567, 6.327, 24.547], [5.68, 3.218, 17.416], [1.759, 6.323, 24.584], [6.419, 5.0, 19.421], [7.012, 6.339, 24.598], [1.762, 2.824, 24.583], [1.04, 4.542, 19.038], [4.617, 4.583, 22.582], [0.615, 8.076, 24.16], [4.613, 1.08, 22.584], [0.614, 4.576, 24.159], [2.092, 2.815, 19.122], [1.863, 3.98, 14.802], [4.57, 2.835, 24.539], [1.897, 5.937, 17.07], [7.372, 3.036, 18.788], [10.166, 7.996, 20.548], [10.094, 5.714, 14.904], [4.569, 1.031, 20.487], [5.837, 2.562, 20.11], [10.078, 4.543, 20.469], [9.86, 1.09, 22.572], [3.404, 2.838, 20.89], [9.864, 8.084, 22.577], [4.617, 8.075, 22.587], [9.817, 9.839, 24.53], [5.864, 4.585, 24.172], [8.45, 6.339, 23.065], [3.591, 4.489, 18.862], [7.335, 8.087, 22.779], [7.013, 2.836, 24.592], [7.01, 9.836, 24.589], [0.663, 9.912, 20.384], [4.834, 4.427, 20.421], [3.405, 9.777, 20.955], [2.086, 1.075, 22.768], [9.818, 6.333, 24.538], [8.682, 2.938, 20.951], [8.448, 2.84, 23.061], [3.203, 9.826, 23.066], [0.482, 1.394, 18.58], [7.471, 9.76, 19.2], [5.827, 6.582, 14.54], [9.862, 4.587, 22.576], [2.091, 8.074, 22.775], [7.335, 4.592, 22.781], [2.087, 4.575, 22.77], [0.723, 2.729, 20.708], [9.82, 2.835, 24.532], [5.866, 8.083, 24.174], [3.203, 2.827, 23.061], [6.04, 10.544, 17.878], [4.71, 3.957, 14.708], [4.62, 3.518, 9.277], [10.095, 8.419, 17.224], [9.77, 8.311, 15.362], [2.518, 3.226, 9.978], [8.953, 10.033, 17.377], [2.032, 1.647, 14.443], [2.724, 2.998, 17.071], [3.318, 0.258, 13.18], [6.458, 7.821, 19.486], [8.782, 6.347, 20.803], [0.1, 9.655, 12.085], [6.48, 0.221, 14.853], [9.714, 1.416, 17.03], [7.027, 5.006, 12.833], [5.281, 10.283, 16.208], [4.964, 8.435, 16.153], [8.865, 8.243, 18.964], [3.524, 6.217, 13.168], [8.293, 1.191, 19.229], [0.785, 4.792, 16.058], [5.18, 5.236, 13.367], [4.256, 4.005, 16.67], [0.895, 7.876, 18.879], [3.423, 8.155, 18.922], [-0.026, 3.325, 16.789]]}, "run_times": ["melt and quench of 2 cells with the learned potential PET-MAD, 64 runs (171 atoms): 2,318 to 5,538 s each on 4 vCPUs (AMD EPYC, Intel Xeon).", "r²SCAN relaxation, 128 runs (171 atoms): 137 to 704 s each on 16 vCPUs (AMD EPYC, Intel Xeon).", "HSE06 single point, 4 runs (171 atoms): 494 to 1,164 s each on 16 vCPUs (AMD EPYC, Intel Xeon)."]}